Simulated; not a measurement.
{"formula": "CdZnO2", "space_group": "P3m1", "property": "Pockels effect", "method": {"name": "r²SCAN perturbation theory for χ⁽²⁾, the Raman tensors, the Born charges and the vibrations at Γ, in a clamped cell at 0 K and at low optical frequency", "program": "The DFT code, with our own scripts for combining those by Veithen, Gonze and Ghosez's formula", "known_error": "The error of these figures isn't known, since our tests against measurement counted no such run."}, "notes": ["r²SCAN can make the gap of an oxide of Zn far too narrow and the electrons' response too large, as in our tests it made ZnO's d₃₃ three times what Zu et al. (arXiv:2304.14532) measured.", "The remaining notes are on the crystal's structure and ground state.", "The gap of an oxide of Zn, Cd, In or tetravalent Sn in r²SCAN is often half the real one."], "caution": "Some of these results are doubtful; see the notes after them.", "values": {"largest_r_pm_per_V": null, "largest_n3r_pm_per_V": null, "largest_n3r_over_the_permittivity_along_the_field_pm_per_V": null}, "structure": {"cell": {"a": 3.381, "c": 5.623}, "sites": [["Cd", "1a", 0, 0, 0], ["Zn", "1b", "1/3", "2/3", 0.4928], ["O", "1a", 0, 0, 0.391], ["O", "1b", "1/3", "2/3", 0.8371]], "relaxed_in": "r²SCAN", "starting_structure": "a calculated one from the Materials Project"}, "ground_state": {"method": "r²SCAN", "program": "dft", "energy_above_hull_meV_per_atom": 92, "magnetic_order": "none"}, "notes_on_the_results": {"notes": ["This run failed a check, so its figures are only in these notes, as calculated, and aren't given as values. In r²SCAN the least direct gap is only 0.43 eV, under our limit of 0.7 eV, below which a response of third order depends strongly on the gap, and may not be converged.", "The electrons' response keeps r²SCAN's own gap, which is about 0.4 eV on its k-mesh, though a mesh can miss the band edges. The cell is clamped, as above its acoustic resonances, so the part that a piezoelectric strain adds is left out.", "r in pm/V, with its electrons' and its ions' parts in brackets, and x along a and z along c: r₃₃ = +6.25 (+5.96, +0.29), r₅₁ = −5.78 (−7.64, +1.86), r₁₃ = −5.66 (−7.81, +2.15), r₂₂ = +0.73 (+1.40, −0.67), and symmetry gives the rest.", "The largest coefficient for any polarisation of the light and direction of the field is 6.25 pm/V, for light polarised along c and a field along c. The clamped permittivity along that field is 10.8.", "Of that coefficient, taken as positive, the electrons give +5.96 pm/V and the ions +0.29. The ions' largest parts come from the vibrations at 381 cm⁻¹ (+1.08 pm/V, with its kinetic energy 85% on O) and 548 cm⁻¹ (−0.74 pm/V, with 96% on O).", "The electrons' refractive index n at low frequency is 2.449 for light polarised across c and 2.476 along it. A field E changes the refractive index n by −n³rE/2.", "The product n³r reaches 94.9 pm/V, for about the same light and field as r.", "The ratio of n³r to the clamped permittivity along the field reaches 8.80 pm/V, for about the same light and field as r.", "The remaining notes are on the crystal's structure and ground state.", "Another structure of this formula, one from Alexandria in space group Pna2_1, lies 51 meV per atom below the crystal."]}, "run_times": {"this_property": ["r²SCAN DFPT Raman tensors and χ⁽²⁾ with their ground state (4 atoms, 196 k-points, 2,025-point k-mesh for the density and further k-points of its own for the field's response): 1.7 min on 16 vCPUs (AMD EPYC).", "r²SCAN DFPT Γ-point phonons, permittivity and Born charges with their ground state (4 atoms, 847 k-points, further k-points of its own for the field's response): 98 s on 4 vCPUs (Intel Xeon 6975P-C).", "Together these used 34 vCPU-minutes."]}}